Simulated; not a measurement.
{"formula": "La3NiRu", "space_group": "Pmmn", "property": "plasma frequency and Fermi velocity", "method": {"name": "r²SCAN", "program": "The DFT code and BoltzTraP2 26.3.1", "known_error": "In our tests on 28 metals, its plasma frequencies missed the measured ones by 13% in the median and were mostly too high, most of all in the magnets Fe and FeSn, at 1.7 and 2.6 times the measured."}, "notes": ["BoltzTraP2 interpolated the bands from 2380 irreducible k-points. The sums over the Fermi surface are at 300 K, without spin–orbit coupling. The plasma frequency is Drude's, unscreened. All electrons are taken to have one mean free path λ, which isn't calculated. Correlations that make electrons heavier are left out.", "These are the figures of the magnetic order that is given, and can change much with that order."], "caution": "The crystal's structure or ground state is in some doubt; see the notes after the results.", "values": {"plasma_frequency_eV": 2.69, "rms_fermi_velocity_1e5_m_per_s": 2.9, "resistivity_times_mean_free_path_1e-16_ohm_m2": 21.7, "lowest_plasma_frequency_eV": 2.1, "highest_plasma_frequency_eV": 3.13, "resistivity_times_mean_free_path_along_best_axis_1e-16_ohm_m2": 15.9, "resistivity_times_mean_free_path_along_worst_axis_1e-16_ohm_m2": 34.4, "spin_polarisation_of_current_percent": 21}, "structure": {"origin_choice": 2, "cell": {"a": 3.926, "b": 10.012, "c": 6.633}, "sites": [["La", "2a", 0.25, 0.25, 0.2472], ["La", "4e", 0.25, 0.0662, 0.7394], ["Ni", "2b", 0.25, 0.75, 0.0689], ["Ru", "2b", 0.25, 0.75, 0.4661]], "relaxed_in": "r²SCAN", "starting_structure": "a calculated one from the Alexandria database"}, "ground_state": {"method": "r²SCAN", "program": "dft", "energy_above_hull_meV_per_atom": 83, "magnetic_order": "ferromagnetic", "kind_of_order_is_decided_in_this_method": false}, "notes_on_the_results": {"notes": ["The plasma frequency is 3.13 eV along a, 2.73 along c and 2.10 along b, with a root mean square of 2.69.", "The resistivity times λ is 15.9 × 10⁻¹⁶ Ω m² along a, 21.7 along c and 34.4 along b, with a harmonic mean of 21.7.", "The mean plasma frequency is 2.09 eV for the majority spin and 1.69 eV for the minority spin, which add in squares. In these sums the two spins have 0.41 and 0.45 states per eV and atom, with root-mean-square velocities of 3.27 and 2.52 × 10⁵ m/s. With one relaxation time, the current's spin polarisation is 21%, in favour of the majority spin.", "The remaining notes are on the crystal's structure and ground state.", "The magnetic order is undecided, since a rougher run with opposed spins, which are slight within the atomic spheres, ended near or below parallel spins and wasn't followed up. DFT often gives a metal weak moments that the real one lacks, so this one's may not be real."]}, "run_times": {"this_property": ["r²SCAN single point with band energies, 13 runs (10 atoms, 336 k-points, spin-polarised): from 36 s (bands at 66 k-points) to 75 s (bands at 595 k-points) on 16 vCPUs (AMD EPYC), summing to 12 min.", "BoltzTraP2, band interpolation and Boltzmann transport, 5 runs (10 atoms): from 4 s (18 bands, 66 irreducible k-points) to 35 s (19 bands, 2,380 irreducible k-points) on 4 vCPUs (AMD EPYC), summing to 59 s.", "Together these used 3.4 vCPU-hours."]}}